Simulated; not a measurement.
{"series": "HfO2 with 1 X on cation sites and 1 anion vacancy, in a cell of 32 formula units, stress-free", "what_changes": "the element X", "about": "These values are gathered from the members' own records, and the series may have further members that aren't given here. A pair of members is compared in the methods that have both. The methods disagree on it if two put it in opposite orders, each by more than any stated margin, and it's otherwise too close to tell if one is within that margin. Signs are counted likewise. A percentage is null where the mean size is within the margin. Agreement between methods doesn't show that they're right.", "quantities": [{"quantity": "the monoclinic (P2₁/c) phase's energy over the polar phase's, in meV per formula unit", "methods_and_checks": ["DFT, from structures that the learned potential PET-MAD proposed. Each semilocal functional has its own relaxations, and any other method is a single point on those of r²SCAN+rVV10. The nearest checks against measurements follow, for r²SCAN+rVV10. The tetragonal phase's energy over the monoclinic's at 0 K, against the heats of that change in hot HfO2 and ZrO2: 28% too high on 2 values (mark 30%); the change is 98% off. This missed our marks. Whether the dopants with which one lab found a high remanent polarisation (Y, La, Sr, Ba, Nd, Sm and Er) favour polar over monoclinic HfO2, at 6.25%, more than those with a low one (Al, Ga, In, Mg, Co and Ni): 42 of 42 pairs go the right way. This met our marks. The order within either group wasn't tested. Which way HfO2's phases move with more Y, Sr, Ba, Mg or Ce, against experiment: 5 of 6 go the right way. This met our marks. The wrong one is Mg's."], "members": [{"member": "Sr", "r²SCAN+rVV10": -31.2, "r²SCAN": -48.2, "PBEsol": -47.4, "LDA": -35.7, "HSE06": -57.0}, {"member": "Mg", "r²SCAN+rVV10": -45.4, "r²SCAN": -62.0, "PBEsol": -60.4, "LDA": -49.5, "HSE06": -70.3}, {"member": "Ca", "r²SCAN+rVV10": -38.4, "r²SCAN": -55.5, "PBEsol": -54.5, "LDA": -43.2, "HSE06": -64.5}, {"member": "Ba", "r²SCAN+rVV10": -28.9, "r²SCAN": -45.0, "PBEsol": -44.2, "LDA": -33.2, "HSE06": -52.6}, {"member": "Be", "r²SCAN+rVV10": -49.3, "r²SCAN": -65.1, "PBEsol": -65.3, "LDA": -56.3, "HSE06": -72.0}, {"member": "Cd", "r²SCAN+rVV10": -42.4, "r²SCAN": -59.6, "PBEsol": -58.4, "LDA": -47.3, "HSE06": -68.7}, {"member": "Pb", "r²SCAN+rVV10": -29.4, "r²SCAN": -45.3, "PBEsol": -45.2, "LDA": -34.7}, {"member": "Ni", "r²SCAN+rVV10": -39.2, "r²SCAN": -55.2, "PBEsol": -52.8, "HSE06": -63.7}, {"member": "Co", "r²SCAN+rVV10": -46.5, "r²SCAN": -63.3, "PBEsol": -62.2, "LDA": -51.7, "HSE06": -71.2}, {"member": "Mn", "r²SCAN+rVV10": -44.1, "r²SCAN": -61.1, "PBEsol": -59.5, "LDA": -48.6, "HSE06": -69.7}]}, {"quantity": "the tetragonal (P4₂/nmc) phase's energy over the polar phase's, in meV per formula unit", "methods_and_checks": ["DFT, from structures that the learned potential PET-MAD proposed. Each semilocal functional has its own relaxations, and any other method is a single point on those of r²SCAN+rVV10. The nearest checks against measurements follow, for r²SCAN+rVV10. The tetragonal phase's energy over the monoclinic's at 0 K, against the heats of that change in hot HfO2 and ZrO2: 28% too high on 2 values (mark 30%); the change is 98% off. This missed our marks. Whether the dopants with which one lab found a high remanent polarisation (Y, La, Sr, Ba, Nd, Sm and Er) favour polar over monoclinic HfO2, at 6.25%, more than those with a low one (Al, Ga, In, Mg, Co and Ni): 42 of 42 pairs go the right way. This met our marks. The order within either group wasn't tested. Which way HfO2's phases move with more Y, Sr, Ba, Mg or Ce, against experiment: 5 of 6 go the right way. This met our marks. The wrong one is Mg's."], "members": [{"member": "Sr", "note": "Its own record lists a doubt. The cell that is listed as tetragonal is so only on average. It has distorted with the cell's own period, and only 33% of the Hf and Zr that could have eight bonds keep them. An undistorted tetragonal phase would lie higher.", "r²SCAN+rVV10": 44.7, "r²SCAN": 43.6, "PBEsol": 39.4, "LDA": 37.6, "HSE06": 38.4}, {"member": "Mg", "note": "Its own record lists a doubt. In r²SCAN, the tetragonal phase relaxed to a structure nearer to the polar phase.", "r²SCAN+rVV10": 60.8, "PBEsol": 56.1, "LDA": 49.1, "HSE06": 56.9}, {"member": "Ca", "note": "Its own record lists a doubt. Of the Hf and Zr that could have eight bonds in the tetragonal cell, fewer keep them in r²SCAN (44%) than in r²SCAN+rVV10 (92%). So that cell has distorted there, and part of the difference between the functionals is one of structure.", "r²SCAN+rVV10": 57.4, "PBEsol": 53.3, "LDA": 45.5, "HSE06": 54.1}, {"member": "Ba", "note": "Its own record lists a doubt. The cell that is listed as tetragonal is so only on average. It has distorted with the cell's own period, and only 55% of the Hf and Zr that could have eight bonds keep them. An undistorted tetragonal phase would lie higher.", "r²SCAN+rVV10": 56.7, "r²SCAN": 58.3, "PBEsol": 49.7, "LDA": 43.8, "HSE06": 51.2}, {"member": "Be", "note": "Its own record lists a doubt. The cell that is listed as tetragonal is so only on average. It has distorted with the cell's own period, and only 66% of the Hf and Zr that could have eight bonds keep them. An undistorted tetragonal phase would lie higher.", "r²SCAN+rVV10": 33.9, "r²SCAN": 35.1, "LDA": 18.5, "HSE06": 31.4}, {"member": "Cd", "note": "Its own record lists a doubt. Of the Hf and Zr that could have eight bonds in the tetragonal cell, fewer keep them in r²SCAN (41%) and PBEsol (66%) than in r²SCAN+rVV10 (92%). So that cell has distorted there, and part of the difference between the functionals is one of structure.", "r²SCAN+rVV10": 61.4, "PBEsol": 56.5, "LDA": 50.8, "HSE06": 57.2}, {"member": "Pb", "note": "Its own record lists a doubt. The cell that is listed as tetragonal is so only on average. It has distorted with the cell's own period, and only 37% of the Hf and Zr that could have eight bonds keep them. An undistorted tetragonal phase would lie higher. In LDA, the tetragonal phase distorted past our own limits for counting it as that phase.", "r²SCAN+rVV10": 60.3, "r²SCAN": 60.2, "PBEsol": 52.7, "HSE06": 54.2}, {"member": "Ni", "note": "Its own record lists a doubt. The cell that is listed as tetragonal is so only on average. It has distorted with the cell's own period, and only 55% of the Hf and Zr that could have eight bonds keep them. An undistorted tetragonal phase would lie higher.", "r²SCAN+rVV10": 58.7, "r²SCAN": 60.2, "PBEsol": 55.1, "HSE06": 56.5}, {"member": "Co", "note": "Its own record lists a doubt. In r²SCAN, the tetragonal phase relaxed to a structure nearer to the polar phase.", "r²SCAN+rVV10": 60.1, "PBEsol": 55.7, "LDA": 49.4, "HSE06": 55.8}, {"member": "Mn", "note": "Its own record lists a doubt. Of the Hf and Zr that could have eight bonds in the tetragonal cell, fewer keep them in r²SCAN (33%) than in r²SCAN+rVV10 (81%). So that cell has distorted there, and part of the difference between the functionals is one of structure.", "r²SCAN+rVV10": 62.8, "PBEsol": 57.0, "LDA": 52.0, "HSE06": 57.7}]}, {"quantity": "the polar phase's gap, in eV", "methods_and_checks": ["DFT, from structures that the learned potential PET-MAD proposed. Each semilocal functional has its own relaxations, and any other method is a single point on those of r²SCAN+rVV10. The gap counts a defect's level. The nearest checks against measurements follow. The HSE06 gap, against a film of Hf0.5Zr0.5O2: 6% too high on 1 value (mark 10%). This met our marks."], "members": [{"member": "Sr", "r²SCAN+rVV10": 4.16, "r²SCAN": 4.22, "PBEsol": 3.68, "LDA": 3.64, "HSE06": 5.29}, {"member": "Mg", "r²SCAN+rVV10": 4.19, "r²SCAN": 4.28, "PBEsol": 3.77, "LDA": 3.72, "HSE06": 5.37}, {"member": "Ca", "r²SCAN+rVV10": 4.05, "r²SCAN": 4.14, "PBEsol": 3.64, "LDA": 3.59, "HSE06": 5.21}, {"member": "Ba", "r²SCAN+rVV10": 4.49, "r²SCAN": 4.52, "PBEsol": 3.93, "LDA": 3.9, "HSE06": 5.58}, {"member": "Be", "r²SCAN+rVV10": 4.22, "r²SCAN": 4.32, "PBEsol": 3.79, "LDA": 3.72, "HSE06": 5.4}, {"member": "Cd", "r²SCAN+rVV10": 3.6, "r²SCAN": 3.69, "PBEsol": 3.19, "LDA": 3.15, "HSE06": 4.7}, {"member": "Pb", "r²SCAN+rVV10": 3.54, "r²SCAN": 3.58, "PBEsol": 3.08, "LDA": 3.06, "HSE06": 4.3}, {"member": "Ni", "r²SCAN+rVV10": 2.66, "r²SCAN": 2.71, "PBEsol": 1.2, "LDA": 0.91, "HSE06": 4.59}, {"member": "Co", "r²SCAN+rVV10": 2.14, "r²SCAN": 2.2, "PBEsol": 0.79, "LDA": 0.41, "HSE06": 4.38}, {"member": "Mn", "r²SCAN+rVV10": 2.15, "r²SCAN": 2.26, "PBEsol": 1.5, "LDA": 1.14, "HSE06": 3.68}], "agreement": {"margin": 0.03, "all methods": {"on_each_member's_sign": {"agree": 10, "disagree": 0}, "on_each_pair's_order": {"agree": 39, "disagree": 4, "too_close_to_tell": 2}}, "r²SCAN against r²SCAN+rVV10": {"on_each_member's_sign": {"agree": 10, "disagree": 0}, "on_each_pair's_order": {"disagree": 0, "too_close_to_tell": 3}, "mean_difference": 0.072, "mean_absolute_difference_as_percent_of_the_mean_size": 2.0, "mean_absolute_difference_in_changes_between_members_as_percent_of_their_mean_size": 3.2}, "PBEsol against r²SCAN+rVV10": {"on_each_member's_sign": {"agree": 10, "disagree": 0}, "on_each_pair's_order": {"agree": 41, "disagree": 1, "too_close_to_tell": 3}, "mean_difference": -0.663, "mean_absolute_difference_as_percent_of_the_mean_size": 18.8, "mean_absolute_difference_in_changes_between_members_as_percent_of_their_mean_size": 38.6}, "LDA against r²SCAN+rVV10": {"on_each_member's_sign": {"agree": 10, "disagree": 0}, "on_each_pair's_order": {"agree": 41, "disagree": 1, "too_close_to_tell": 3}, "mean_difference": -0.796, "mean_absolute_difference_as_percent_of_the_mean_size": 22.6, "mean_absolute_difference_in_changes_between_members_as_percent_of_their_mean_size": 51.8}, "HSE06 against r²SCAN+rVV10": {"on_each_member's_sign": {"agree": 10, "disagree": 0}, "on_each_pair's_order": {"agree": 40, "disagree": 2, "too_close_to_tell": 3}, "mean_difference": 1.33, "mean_absolute_difference_as_percent_of_the_mean_size": 37.8, "mean_absolute_difference_in_changes_between_members_as_percent_of_their_mean_size": 47.2}}}, {"quantity": "the barrier to uniform reversal by the tetragonal structure, in meV per formula unit", "methods_and_checks": ["DFT, from structures that the learned potential PET-MAD proposed. Each semilocal functional has its own relaxations, and any other method is a single point on those of r²SCAN+rVV10. A barrier is its top over the starting state, so it leaves out the larger climb from any lower structure on the way. Barriers have no measured values. The nearest checks against measurements follow, for r²SCAN+rVV10. The steepest slope of a uniform reversal's energy against its polarisation, on the route where it's least, against the coercive fields along c of (111) HfO2 films with Ce, Y or Zr: 7.7 times as large on 5 values (mark 50%). This missed our marks. Films switch by nuclei and moving walls."], "members": [{"member": "Sr", "r²SCAN+rVV10": 75.8, "r²SCAN": 75.0, "PBEsol": 69.3, "LDA": 67.1, "HSE06": 68.6}, {"member": "Mg", "r²SCAN+rVV10": 66.9, "r²SCAN": 69.1, "PBEsol": 62.3, "LDA": 59.9, "HSE06": 62.1}, {"member": "Ca", "r²SCAN+rVV10": 65.6, "r²SCAN": 69.9, "PBEsol": 61.1, "LDA": 59.0, "HSE06": 60.1}, {"member": "Ba", "r²SCAN+rVV10": 85.6, "r²SCAN": 81.6, "PBEsol": 77.4, "LDA": 78.3, "HSE06": 75.1}, {"member": "Be", "r²SCAN+rVV10": 57.6, "r²SCAN": 56.1, "PBEsol": 53.4, "LDA": 56.7, "HSE06": 51.6}, {"member": "Cd", "r²SCAN+rVV10": 68.2, "r²SCAN": 67.2, "PBEsol": 65.3, "LDA": 61.5, "HSE06": 62.1}, {"member": "Pb", "r²SCAN+rVV10": 85.2, "r²SCAN": 83.3, "PBEsol": 78.4, "LDA": 77.5, "HSE06": 78.1}, {"member": "Ni", "r²SCAN+rVV10": 72.2, "r²SCAN": 72.5, "PBEsol": 69.6, "LDA": 66.9, "HSE06": 68.9}, {"member": "Co", "r²SCAN+rVV10": 67.1, "PBEsol": 63.5, "LDA": 60.8}, {"member": "Mn", "r²SCAN+rVV10": 69.0, "r²SCAN": 71.8, "PBEsol": 66.5, "LDA": 62.7, "HSE06": 62.8}]}, {"quantity": "the barrier to uniform reversal across the cation planes, in meV per formula unit", "methods_and_checks": ["DFT, from structures that the learned potential PET-MAD proposed. Each semilocal functional has its own relaxations, and any other method is a single point on those of r²SCAN+rVV10. A barrier is its top over the starting state, so it leaves out the larger climb from any lower structure on the way. Barriers have no measured values. The nearest checks against measurements follow, for r²SCAN+rVV10. The steepest slope of a uniform reversal's energy against its polarisation, on the route where it's least, against the coercive fields along c of (111) HfO2 films with Ce, Y or Zr: 7.7 times as large on 5 values (mark 50%). This missed our marks. Films switch by nuclei and moving walls."], "members": [{"member": "Sr", "r²SCAN+rVV10": 161.9, "r²SCAN": 173.5, "PBEsol": 163.8, "LDA": 160.9, "HSE06": 190.7}, {"member": "Mg", "r²SCAN+rVV10": 160.2, "r²SCAN": 171.7, "PBEsol": 161.7, "LDA": 159.0, "HSE06": 187.5}, {"member": "Ca", "r²SCAN+rVV10": 165.7, "r²SCAN": 178.0, "PBEsol": 167.4, "LDA": 164.6, "HSE06": 195.1}, {"member": "Ba", "r²SCAN+rVV10": 158.1, "r²SCAN": 169.7, "PBEsol": 157.8, "LDA": 154.3, "HSE06": 185.2}, {"member": "Be", "r²SCAN+rVV10": 168.8, "r²SCAN": 184.3, "PBEsol": 167.0, "LDA": 159.8, "HSE06": 201.4}, {"member": "Cd", "r²SCAN+rVV10": 164.5, "r²SCAN": 176.7, "PBEsol": 166.0, "LDA": 163.3, "HSE06": 193.7}, {"member": "Pb", "r²SCAN+rVV10": 158.3, "r²SCAN": 170.1, "PBEsol": 156.7, "LDA": 156.6, "HSE06": 188.8}, {"member": "Ni", "r²SCAN+rVV10": 165.2, "r²SCAN": 177.6, "PBEsol": 167.1, "LDA": 163.6, "HSE06": 193.3}, {"member": "Co", "r²SCAN+rVV10": 159.0, "r²SCAN": 171.1, "PBEsol": 159.0, "LDA": 155.0, "HSE06": 187.9}, {"member": "Mn", "r²SCAN+rVV10": 161.0, "r²SCAN": 173.1, "PBEsol": 161.4, "LDA": 158.3, "HSE06": 190.4}], "agreement": {"margin": 2.0, "all methods": {"on_each_member's_sign": {"agree": 10, "disagree": 0}, "on_each_pair's_order": {"agree": 24, "disagree": 3, "too_close_to_tell": 18}}, "r²SCAN against r²SCAN+rVV10": {"on_each_member's_sign": {"agree": 10, "disagree": 0}, "on_each_pair's_order": {"agree": 32, "disagree": 0, "too_close_to_tell": 13}, "mean_difference": 12.3, "mean_absolute_difference_as_percent_of_the_mean_size": 7.6, "mean_absolute_difference_in_changes_between_members_as_percent_of_their_mean_size": 24.0}, "PBEsol against r²SCAN+rVV10": {"on_each_member's_sign": {"agree": 10, "disagree": 0}, "on_each_pair's_order": {"agree": 30, "disagree": 0, "too_close_to_tell": 15}, "mean_difference": 0.52, "mean_absolute_difference_as_percent_of_the_mean_size": 0.8, "mean_absolute_difference_in_changes_between_members_as_percent_of_their_mean_size": 38.1}, "LDA against r²SCAN+rVV10": {"on_each_member's_sign": {"agree": 10, "disagree": 0}, "on_each_pair's_order": {"agree": 26, "disagree": 3, "too_close_to_tell": 16}, "mean_difference": -2.73, "mean_absolute_difference_as_percent_of_the_mean_size": 1.7, "mean_absolute_difference_in_changes_between_members_as_percent_of_their_mean_size": 57.0}, "HSE06 against r²SCAN+rVV10": {"on_each_member's_sign": {"agree": 10, "disagree": 0}, "on_each_pair's_order": {"agree": 31, "disagree": 0, "too_close_to_tell": 14}, "mean_difference": 29.1, "mean_absolute_difference_as_percent_of_the_mean_size": 18.0, "mean_absolute_difference_in_changes_between_members_as_percent_of_their_mean_size": 41.7}}}, {"quantity": "the barrier on the lowest free path found, in meV per formula unit", "methods_and_checks": ["DFT, from structures that the learned potential PET-MAD proposed. Each semilocal functional has its own relaxations, and any other method is a single point on those of r²SCAN+rVV10. A barrier is its top over the starting state, so it leaves out the larger climb from any lower structure on the way. On a free path the rows of atoms needn't reverse in step, so its barrier depends on the cell's size. The main method is r²SCAN+rVV10. The other methods have only the saddle that is highest in the main one. Barriers have no measured values. The nearest checks against measurements follow, for r²SCAN+rVV10. The steepest slope of a uniform reversal's energy against its polarisation, on the route where it's least, against the coercive fields along c of (111) HfO2 films with Ce, Y or Zr: 7.7 times as large on 5 values (mark 50%). This missed our marks. Films switch by nuclei and moving walls."], "members": [{"member": "Sr", "r²SCAN+rVV10": 56.1, "r²SCAN": 60.5, "PBEsol": 55.0, "LDA": 54.6, "HSE06": 65.8}, {"member": "Mg", "r²SCAN+rVV10": 54.6, "r²SCAN": 58.8, "PBEsol": 53.4, "LDA": 53.1, "HSE06": 63.9}, {"member": "Ca", "r²SCAN+rVV10": 56.2, "r²SCAN": 60.3, "PBEsol": 55.0, "LDA": 54.8, "HSE06": 65.5}, {"member": "Ba", "r²SCAN+rVV10": 55.4, "r²SCAN": 59.3, "PBEsol": 54.2, "LDA": 53.8, "HSE06": 64.6}, {"member": "Be", "r²SCAN+rVV10": 48.5, "r²SCAN": 46.0, "PBEsol": 42.8, "LDA": 40.4, "HSE06": 43.7}, {"member": "Cd", "r²SCAN+rVV10": 54.6, "r²SCAN": 58.7, "PBEsol": 53.4, "LDA": 53.1, "HSE06": 63.9}, {"member": "Pb", "r²SCAN+rVV10": 57.5, "PBEsol": 56.0, "LDA": 55.4}, {"member": "Ni", "r²SCAN+rVV10": 57.0, "r²SCAN": 62.0, "PBEsol": 57.4, "LDA": 57.0}, {"member": "Co", "r²SCAN+rVV10": 57.2, "r²SCAN": 61.4, "PBEsol": 56.2, "LDA": 55.7, "HSE06": 67.3}, {"member": "Mn", "r²SCAN+rVV10": 55.0, "r²SCAN": 59.2, "PBEsol": 54.0, "LDA": 53.6, "HSE06": 64.5}]}, {"quantity": "the polarisation that reverses by the tetragonal structure, in μC/cm²", "methods_and_checks": ["DFT, from structures that the learned potential PET-MAD proposed. Each semilocal functional has its own relaxations, and any other method is a single point on those of r²SCAN+rVV10. The nearest checks against measurements follow, for r²SCAN+rVV10. The polarisation by the tetragonal route, against spontaneous ones inferred from Y-doped HfO2 films: 12% off on 3 values (mark 20%). This met our marks. That polarisation, against √3 times the remanent one of (111) HfO2 films with Ce, Y or Zr: 2.1 times as large on 5 values (mark 20%); the changes are 46% off; 2 of 2 go the right way. This missed our marks. A remanent value counts only the part of a film that is polar and switches."], "members": [{"member": "Sr", "r²SCAN+rVV10": 49.3, "r²SCAN": 47.4, "PBEsol": 49.5, "LDA": 51.8}, {"member": "Mg", "r²SCAN": 48.4, "PBEsol": 50.5, "LDA": 52.8}, {"member": "Ca", "r²SCAN+rVV10": 49.4, "r²SCAN": 47.8, "PBEsol": 49.9}, {"member": "Ba", "r²SCAN+rVV10": 48.6, "r²SCAN": 46.7, "PBEsol": 49.0, "LDA": 51.3}, {"member": "Be", "r²SCAN+rVV10": 50.5, "r²SCAN": 48.4, "PBEsol": 50.7, "LDA": 53.2}, {"member": "Cd", "r²SCAN+rVV10": 49.9, "r²SCAN": 48.3, "PBEsol": 50.4, "LDA": 52.6}, {"member": "Pb", "r²SCAN+rVV10": 49.2, "r²SCAN": 47.2, "PBEsol": 49.6, "LDA": 52.0}, {"member": "Ni", "r²SCAN+rVV10": 50.2, "r²SCAN": 48.3, "PBEsol": 50.4, "LDA": 52.8}, {"member": "Co", "r²SCAN+rVV10": 50.2, "r²SCAN": 48.4, "PBEsol": 50.5, "LDA": 52.9}, {"member": "Mn", "r²SCAN+rVV10": 50.3, "r²SCAN": 48.5, "PBEsol": 50.6, "LDA": 52.9}]}, {"quantity": "the polarisation that reverses across the cation planes, in μC/cm²", "methods_and_checks": ["DFT, from structures that the learned potential PET-MAD proposed. Each semilocal functional has its own relaxations, and any other method is a single point on those of r²SCAN+rVV10. The nearest checks against measurements follow, for r²SCAN+rVV10. The polarisation by the tetragonal route, against spontaneous ones inferred from Y-doped HfO2 films: 12% off on 3 values (mark 20%). This met our marks. That polarisation, against √3 times the remanent one of (111) HfO2 films with Ce, Y or Zr: 2.1 times as large on 5 values (mark 20%); the changes are 46% off; 2 of 2 go the right way. This missed our marks. A remanent value counts only the part of a film that is polar and switches."], "members": [{"member": "Sr", "r²SCAN+rVV10": 65.7, "r²SCAN": 67.1, "PBEsol": 65.7, "LDA": 65.4}, {"member": "Mg", "r²SCAN+rVV10": 66.7, "r²SCAN": 68.0, "PBEsol": 66.5, "LDA": 66.3}, {"member": "Ca", "r²SCAN+rVV10": 66.4, "r²SCAN": 67.6, "PBEsol": 66.3, "LDA": 66.1}, {"member": "Ba", "r²SCAN+rVV10": 64.8, "r²SCAN": 66.3, "PBEsol": 64.9, "LDA": 64.4}, {"member": "Be", "r²SCAN+rVV10": 70.3, "r²SCAN": 71.5, "PBEsol": 70.1, "LDA": 69.9}, {"member": "Cd", "r²SCAN+rVV10": 66.0, "r²SCAN": 67.2, "PBEsol": 65.9, "LDA": 65.6}, {"member": "Pb", "r²SCAN+rVV10": 66.3, "r²SCAN": 67.7, "PBEsol": 66.1, "LDA": 65.7}, {"member": "Ni", "r²SCAN+rVV10": 67.5, "r²SCAN": 68.8, "PBEsol": 67.4}, {"member": "Co", "r²SCAN+rVV10": 66.8, "r²SCAN": 68.0, "PBEsol": 66.8, "LDA": 66.4}, {"member": "Mn", "r²SCAN+rVV10": 66.5, "r²SCAN": 67.7, "PBEsol": 66.5, "LDA": 66.2}]}]}